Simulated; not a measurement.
{"formula": "CaPt3Ge2", "space_group": "P6/mmm", "property": "Bader charges", "method": {"name": "r²SCAN, with Bader's analysis of the density", "program": "our DFT code", "known_error": "In our tests on over 100 crystals, our DFT code's and VASP's mean charges of an element differed by 0.01 e in the median, and by about 0.3 e at most, in perchlorates, where our DFT code's match a calculation with all the electrons."}, "notes": ["A Bader charge is not an oxidation state: in a salt it's usually smaller, and in an alloy it also counts how the atoms share the space.", "Our own script averages the atoms' charges, and gives any maximum of the density on a bond between two like atoms of a non-metal or metalloid to those atoms.", "Electrons between the atoms, as in an electride, count as an atom's unless the density has a maximum there.", "The values leave out spin–orbit coupling."], "caution": "The crystal's structure or ground state is in some doubt; see the notes after the results.", "values": {"mean_charges_e": {"Ca": 1.5, "Pt": -0.8, "Ge": 0.45}, "mean_basin_volumes_Å3": {"Ca": 13.9, "Pt": 22.0, "Ge": 14.2}}, "structure": {"cell": {"a": 5.658, "c": 3.909}, "sites": [["Ca", "1a", 0, 0, 0], ["Pt", "3g", 0.5, 0, 0.5], ["Ge", "2c", "1/3", "2/3", 0]], "relaxed_in": "r²SCAN", "starting_structure": "a calculated one from the Alexandria database"}, "ground_state": {"method": "r²SCAN", "program": "our DFT code", "energy_above_hull_meV_per_atom": 105, "magnetic_order": "none"}, "notes_on_the_results": {"notes": ["The remaining notes are on the crystal's structure and ground state.", "The crystal lies 105 meV per atom above another structure of this formula, one from Alexandria in space group C2/m."]}, "run_times": {"this_property": ["Our DFT code, r²SCAN single point with Bader charges (6 atoms, 1,053 k-points): 19 s on 4 vCPUs (Intel Xeon)."]}}